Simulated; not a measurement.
{"formula": "LiAg2F4", "space_group": "Fddd", "property": "band gap", "method": {"name": "HSE06, without phonons or spin–orbit coupling", "program": "dft", "known_error": "In our tests HSE06 and r²SCAN disagreed on which magnets are half-metals, as on Co₂MnSi and Co₂FeSi, and we have no test of one spin's gap against measurement."}, "notes": ["HSE06 exaggerates a metal's splitting of the spins, and can make a half-metal of one that really has no such gap, or no moments.", "The calculation keeps the crystal's symmetry, so it could miss a gap that needs orbitals or charges to order, or atoms to pair.", "The remaining notes are on the crystal's structure and ground state.", "Without a U, r²SCAN can turn an insulating oxide or halide with moments into a metal.", "r²SCAN can give a metal moments that are too large, or that the real one lacks, and can choose the wrong order."], "caution": "The crystal's structure or ground state is in some doubt; see the notes after the results.", "values": {"band_gap_eV": 0.0, "gap_of_one_spin_eV": 4.23, "sizes_of_the_largest_moments_within_atomic_spheres_μB": {"Ag": 0.32}}, "structure": {"origin_choice": 2, "cell": {"a": 6.186, "b": 9.836, "c": 12.27}, "sites": [["Li", "8a", 0.125, 0.125, 0.125], ["Ag", "16f", 0.125, 0.4684, 0.125], ["F", "32h", 0.0476, 0.2597, 0.4528]], "relaxed_in": "r²SCAN", "starting_structure": "a calculated one from the Materials Project"}, "ground_state": {"method": "r²SCAN", "program": "dft", "energy_above_hull_meV_per_atom": 42, "band_gap_eV": 0.0, "magnetic_order": "ferromagnetic", "kind_of_order_is_decided_in_this_method": false}, "notes_on_the_results": {"notes": ["The valence and conduction bands overlap, by at least 0.07 eV.", "It is a half-metal in HSE06: the majority spin has a gap of 4.23 eV, with the Fermi level about 1.2 eV above the gap's lower edge.", "In r²SCAN it is a half-metal too.", "The remaining notes are on the crystal's structure and ground state.", "The magnetic order is undecided, since the lowest states are too close to rank with confidence.", "The gap depends on the order: in r²SCAN and on the same k-points, another state, with opposed spins and no net moment, has a gap of 0.32 eV."]}, "run_times": {"this_property": ["HSE06 single point with band energies, 2 runs (14 atoms, 105 k-points, bands at 14 k-points, spin-polarised): 95 s to 2.1 min each on 16 vCPUs (Intel Xeon).", "PBEsol+U single point, 2 runs (14 atoms, 3×3×3 k-mesh, spin-polarised): 11 to 12 s each on 4 vCPUs (Intel Xeon).", "PBEsol+U search for the lowest filling of the orbitals (14 atoms, 3×3×3 k-mesh, spin-polarised, light settings): 56 s on 4 vCPUs (Intel Xeon).", "Together these used 64 vCPU-minutes."]}}